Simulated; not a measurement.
{"material": "amorphous Si₃₈B₃₄Al₂₈ oxide", "nominal_atomic_percent": {"Al": 10.41, "B": 12.64, "O": 62.83, "Si": 14.13}, "how_its_cells_were_made": "The learned potential PET-MAD-S 1.6 cooled 6 melts of about 100 atoms (starting temperature 4200 to 4500 K) at 120 K/ps, with its pressure corrected to DFT's, to 45% of their starting temperature, and then to 300 K in a few ps. VASP, in r²SCAN+rVV10 without spin, then relaxed each glass's atoms and volume at 0 K. Springs kept the hot anions from pairing. So fast a quench leaves more disorder than a real glass has, and the composition may really crystallise or unmix.", "cell": "Number 6 of 6. One cell's values scatter about the glass's.", "atoms_in_the_cell": {"Al": 10, "B": 14, "O": 64, "Si": 14}, "structure": {"method": "A learned potential's quench, last relaxed in r²SCAN+rVV10 by our DFT code.", "cubic_cell_side_angstrom": 10.982, "positions_angstrom": {"Al": [[4.41, 4.91, 7.57], [2.06, 9.03, 9.65], [8.26, 8.44, 5.32], [3.32, 9.3, 0.99], [0.18, 8.17, 5.08], [0.05, 4.74, 4.53], [3.91, 4.32, 4.39], [6.82, 2.05, 10.05], [8.54, 0.42, 1.27], [5.4, 9.69, 5.26]], "B": [[7.41, 10.04, 3.3], [6.16, 4.55, 5.95], [0.19, 5.53, 9.7], [9.03, 2.72, 0.9], [10.37, 2.19, 5.19], [1.25, 1.12, 6.37], [6.5, 4.21, 3.61], [3.94, 4.69, 0.62], [3.5, 6.87, 8.32], [1.05, 7.92, 1.21], [7.76, 6.82, 7.74], [7.24, 4.53, 8.42], [9.54, 6.87, 3.37], [8.12, 0.13, 8.12]], "O": [[2.5, 0.18, 4.65], [10.27, 6.07, 10.59], [8.67, 7.83, 3.72], [10.87, 8.61, 1.07], [9.67, 0.99, 5.28], [6.33, 4.4, 7.31], [7.31, 4.49, 2.53], [0.66, 2.18, 5.82], [2.77, 5.92, 7.49], [9.9, 1.76, 1.45], [7.48, 10.05, 7.51], [9.98, 3.32, 4.62], [7.87, 2.01, 0.57], [0.96, 4.44, 10.05], [4.83, 4.96, 5.8], [2.96, 8.05, 8.62], [0.78, 0.86, 2.93], [9.61, 6.18, 2.2], [3.35, 10.22, 10.42], [5.48, 1.06, 10.69], [8.03, 7.14, 6.44], [5.38, 8.83, 6.77], [0.38, 9.42, 9.54], [9.44, 0.24, 7.76], [9.38, 3.97, 0.72], [4.81, 8.68, 3.97], [0.7, 10.9, 6.65], [8.09, 5.58, 8.32], [2.96, 5.29, 1.34], [3.5, 3.76, 10.68], [1.42, 2.55, 0.84], [2.66, 10.19, 2.25], [0.89, 4.59, 3.0], [2.62, 1.33, 6.76], [8.21, 0.06, 2.9], [6.99, 4.28, 4.93], [10.5, 6.57, 4.36], [2.07, 8.21, 0.29], [4.66, 8.36, 1.26], [6.73, 9.35, 2.35], [0.78, 4.95, 6.09], [4.21, 0.73, 8.49], [9.8, 9.27, 5.79], [5.63, 9.67, 9.37], [3.94, 3.3, 7.87], [2.99, 5.69, 3.92], [7.08, 3.65, 9.42], [6.11, 6.74, 2.57], [4.93, 0.41, 5.41], [0.79, 9.32, 3.96], [1.03, 7.59, 6.43], [7.54, 0.99, 8.93], [1.32, 7.07, 2.22], [9.13, 10.31, 0.08], [5.27, 4.96, 0.69], [4.68, 6.3, 8.62], [7.1, 7.7, 8.56], [0.34, 6.12, 8.49], [5.22, 3.97, 3.33], [7.18, 9.74, 4.69], [3.45, 2.69, 4.77], [7.68, 5.98, 0.47], [0.61, 0.11, 0.43], [2.03, 2.14, 9.27]], "Si": [[10.66, 9.82, 10.93], [2.04, 5.65, 2.63], [6.32, 9.03, 8.06], [0.54, 1.35, 1.43], [1.66, 10.54, 3.43], [3.23, 1.96, 8.2], [6.51, 5.56, 1.54], [4.74, 10.93, 9.8], [9.22, 5.6, 0.75], [3.57, 1.2, 5.25], [5.53, 8.25, 2.59], [10.08, 10.81, 6.35], [1.96, 3.26, 10.47], [1.16, 6.13, 7.07]]}}, "density": {"method": "The volume that VASP's r²SCAN+rVV10 gave after the learned potential's quench.", "known_error": "It was 4% from the measured density (root mean square) in 45 oxide glasses and dense films.", "g_per_cm3": 2.3}, "thermal_conductivity": {"method": "Calculated by the harmonic theory of Allen and Feldman, in r²SCAN+rVV10 without spin, by our plane-wave PAW DFT code. That relaxed the cell's atoms again at its volume, to 0.003 eV/Å, and found its force constants by perturbation theory, at 500 eV and Γ. They were interpolated to 4×4×4 wavevectors, with the long-ranged forces of the Born charges. A mode's diffusivity sums its couplings to the others by the heat flux, and we gave that sum's delta function a Gaussian's standard deviation of 1.7 meV, which is four spacings of the lower half of the modes. The modes have Bose–Einstein statistics, and the structure is frozen at every temperature. Anharmonicity, the long free paths of sound waves, any electrons' heat and a film's interfaces are left out.", "known_error": "It usually reads low, and it failed its check on films. For about 55 bulk oxide glasses at room temperature, it gave a median 0.8 of the measured value, and 0.65 to 1.1 for eight in ten. About a quarter of those were measured as diffusivities, which we multiplied by our own heat capacities. For 19 oxide and nitride films the median was 0.8 too, but that range was 0.5 to 1.6, and it predicted the changes between one laboratory's films no better than assuming none. In–Zn and In–Ga–Zn oxides read 0.45 to 0.75, and no oxide of Hf or Zr could be checked. Other temperatures are nearly unchecked, and the cold values can be much lower still, as Si₃N₄'s was at 100 K.", "at_300_k_w_per_m_k": 0.782, "along_x_y_and_z_at_300_k_w_per_m_k": [0.696, 0.894, 0.757], "by_temperature_w_per_m_k": {"100 K": 0.387, "150 K": 0.535, "200 K": 0.642, "250 K": 0.722, "300 K": 0.782, "400 K": 0.866, "500 K": 0.92, "600 K": 0.955}}, "dielectric_response": {"method": "Perturbation theory in r²SCAN+rVV10 by our DFT code, on a shifted 2×2×2 mesh, with the ions' part from the harmonic modes at Γ. One soft mode can dominate that part in a cell.", "known_error": "These weren't themselves checked against measurements. In 356 oxide cells both constants were a median 2% above those of a method in VASP, whose static constant erred by about 25% against measured oxides. That one was 1.6 to 1.8 times too high for five of nine films with much La or Zr, and only 0.4 to 0.6 of the four highest measured constants, those of Nb₂O₅, SrTa₂O₆, LaLuO₃ and a bismuth borate.", "electronic_dielectric_constant": 2.3, "static_dielectric_constant": 4.49, "mean_born_charges_e": {"Al": 2.69, "B": 2.19, "O": -1.6, "Si": 3.21}}, "run_times": ["r²SCAN+rVV10 relaxation, perturbation theory with a field and Allen–Feldman sums in our DFT code (102 atoms): 388 s on 16 vCPUs (AMD EPYC)."]}